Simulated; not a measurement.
{"defect": "a vacancy of O", "place": "5.2 Å into the amorphous HfO₂ from interface 1, monolayer WSe₂ under amorphous HfO₂", "stack": "amorphous HfO₂ on monolayer WSe₂", "series": ["the O vacancy in a stack of amorphous HfO₂ on monolayer WSe₂, by its depth at interface 1, monolayer WSe₂ under amorphous HfO₂"], "model": "The clean cell has 210 atoms and is 13.2 × 11.4 Å in the plane. It repeats 6 Å of monolayer WSe₂ and 14 Å of amorphous HfO₂, with no vacuum. The periodic stack alternates unstrained monolayer WSe₂ with amorphous HfO₂, whose outermost O atoms are 12 Å apart, across van der Waals gaps. Two Se atoms have weak bonds, of 3.2 and 3.3 Å, to exposed Hf. The oxide's faces have 2.7 hydroxyl groups per nm². The oxide was melted and quenched alone, between flat walls, on the learned potential NEP89, and then annealed on the learned potential PET-MAD, while a restraint kept the film from polarising along the normal. This one was chosen from 8 that r²SCAN+rVV10 relaxed, by their energies, gaps, built-in fields and odd coordinations. r²SCAN+rVV10 aged it by keeping whichever of 126 local disturbances lowered it, and relaxed its atoms and its period. It is one model of many possible local structures.", "method": "Plane-wave PAW DFT in our DFT code, with waves that fade out about a cutoff of 510 eV and end at 561, the one k-point (¼, ¼, ¼) and 0.01 eV of Gaussian smearing. The meta-GGA r²SCAN and the screened hybrid HSE06 each relaxed all the atoms, at a fixed lattice. In this stack r²SCAN has rVV10 and HSE06 has D3(BJ), and the others have no dispersion. In the model that corrects for periodic images, the sheet has its bulk crystal's permittivities over one layer's spacing, and a further 0.6 Å of vacuum, with smoothed edges, parts it from the insulator on each side. That width was fitted to the far atoms' potentials in 58 charged states of such stacks with glasses, and in five with h-BN. The learned potential PET-MAD, which knows no charge, relaxed 40 starts near this site and proposed 11 forms. Rough neutral single points, and then the relaxed states' orbitals, suggested which charges could be stable with the Fermi level between about -1.6 and 3.2 eV on HSE06's scale below. No charge past ±4 was tried, nor past ±2 in a cell that differs from the clean one only by an O atom or an added H. r²SCAN relaxed the likeliest forms, and some that were built by rule, with the charge +2, +1 or 0. In each charge that it held, it also relaxed any new form among the lowest two that another learned potential found from those forms and 32 or more distortions. That search had two rounds, whose starts and forms are counted together, repeats included. The second had more and other distortions, and handed up to twice as many forms to r²SCAN. HSE06 relaxed the lowest of them and further starts, with the charge +2, +1 or 0. Each charge's lowest state was then solved again, in every functional, with a free spin and a search for lower electronic states. A charge counts only if it stays at the defect. Its periodic images are removed by this study's own solution of Komsa and Pasquarello's model, with a Gaussian charge and a fitted dipole between layers of calculated permittivity, lined up at the far atoms. As a check, HSE06 relaxed each state again in a cell of twice the area, without that search. A layer's band edges are calculated apart, in the same functional on a k-mesh, and lined up by the potential at its inner atoms. They are the bulk material's, and lack a thin layer's confinement, though a monolayer's are those of the lone sheet. A crystal's have r²SCAN's shift from spin–orbit coupling, which nothing else has, and a glass's lie in the tails of its bands. No energy has vibrations or temperature.", "known_errors": "Against 10 measured levels of dangling bonds at Si and SiC under SiO₂, HSE06 was 0.58 eV off on average (28% of the gap). That failed our check, as it did no better between like cases than predicting no change. On Si its +1/0 levels were on average 0.31 eV too low (28%), and its 0/−1 levels 0.13 eV too high (12%). On SiC those of a C adatom over a second-layer C, which may not be the measured centre, were 2.01 eV too high (62%). Against 46 measured levels of main-group defects in bulk crystals, placed in the middle of such stacks' channels, HSE06 gave a value for 43, and was 0.13 eV off on average (7% of the gap). That missed our marks, but beat predicting no change between like cases. Against 24 measured levels of transition metals placed likewise, HSE06 was 0.18 eV off on average (13% of the gap). That passed our check. Against 9 measured levels in insulators, which are less surely assigned, HSE06 gave a value for 7, and was 0.54 eV off on average (8% of the insulator's calculated gap), mostly too low. That missed our marks, but beat predicting no change between like cases. Against 36 measured valence offsets at insulators, HSE06 was 0.73 eV off on average (36% of their size), mostly too low. That missed our marks, but beat predicting no change between like cases. HSE06's isotropic hyperfine couplings were a median of 22% from 9 measured ones. That missed our marks, but beat predicting no change between like cases. A 4×4 k-mesh moved r²SCAN's formation energies of seven defects by up to 0.03 eV (about 1%) in a stack on Si that is 12 Å wide, and a Si vacancy's by 0.18 eV (about 5%) in one of 11 Å. The search for forms had one round unless the method says two, and it can miss a lower one, above all in a glass. After one round, a harder search put some charge over 0.1 eV lower in r²SCAN in 18 of 70 random defects, by 0.55 eV on average (19% of those formation energies) and up to 1.3. After two, a third round did so in 8 of 50 others, by 0.47 eV on average (23% of those formation energies) and up to 1.0. A state with fewer than two unpaired electrons had our DFT code's light search for lower electronic states, and its standard one lowered none of 180 such states. In 139 defects, VASP's r²SCAN levels on the same structures differed by 0.02 eV on average (0.8% of the first layer's HSE06 gap).", "notes": ["In r²SCAN charge +2 lies 1.20 eV lower, by its relaxation alone, once the defect has moved to a site nearby, which isn't counted here.", "No vacancy was annealed. An ionic glass can close up around an ionised one, so charge +2 may reach lower forms, which would raise its levels. In two bulk cells of amorphous IGZO, anneals gained 0.5 to 0.9 eV, though much of that may have been the glass's own ageing.", "The defect may have further levels in its own layer's wider gap, since a charge whose orbital lies in the bands of monolayer WSe₂ can't be kept on it here.", "In the cell of twice the area, the stack rearranged far from the defect in charge +2, so that gives no check."], "conventions": "Edges, levels and orbitals count from each functional's own valence edge of monolayer WSe₂, where that layer comes nearest to the defect. A formation energy has the Fermi level there, and exchanges atoms with O₂ molecules. Atoms keep their numbers in the clean stack. The near atoms' places count from the defect's centre, with z across the layers. Each is at its periodic image nearest that, so a bond may cross the cell's edge. An IAO charge is an atom's charge in our DFT code's intrinsic atomic orbitals. A distortion leaves out any shift of the whole sheet against the film.", "the_site_in_the_clean_stack_in_HSE06": {"atoms": [{"atom": "O173", "bonds_angstrom": ["Hf 2.089", "Hf 2.118", "Hf 2.254", "Hf 2.310"], "bond_angles_degrees": [91.7, 101.9, 104.9, 105.0, 105.7, 141.8], "iao_charge": -0.79}], "distances_between_its_neighbours_angstrom": [3.27, 3.33, 3.37, 3.47, 3.53, 4.16]}, "band_edges_eV": {"HSE06": {"monolayer WSe₂": {"valence": 0.0, "conduction": 1.75}, "amorphous HfO₂": {"valence": -2.34, "conduction": 3.21}}, "HISS": {"monolayer WSe₂": {"valence": 0.0, "conduction": 1.82}, "amorphous HfO₂": {"valence": -2.87, "conduction": 3.48}}, "TASK": {"monolayer WSe₂": {"valence": 0.0, "conduction": 1.49}, "amorphous HfO₂": {"valence": -1.86, "conduction": 3.46}}, "r²SCAN": {"monolayer WSe₂": {"valence": 0.0, "conduction": 1.41}, "amorphous HfO₂": {"valence": -1.8, "conduction": 2.61}}}, "lowest held charges as the Fermi level rises through the gap of monolayer WSe₂": {"HSE06": ["+2", "0"], "HISS": ["+2", "0"], "TASK": ["+2", "+1", "0"], "r²SCAN": ["+2", "+1", "0"]}, "charge_transition_levels": [{"charges": "+2/+1", "eV": {"HSE06": 1.33, "HISS": 1.4, "TASK": 1.32, "r²SCAN": 0.92}, "against monolayer WSe₂": {"in the gap": ["HSE06", "HISS", "TASK", "r²SCAN"]}, "in_HSE06": {"both_charges_can_be_the_lowest": false, "note": "The two charges differ in their bonds, so the distortion and any relaxation energy include that rebonding, which may have a barrier.", "from the edges of monolayer WSe₂, eV": {"over_valence": 1.33, "under_conduction": 0.42}, "from the edges of amorphous HfO₂, eV": {"over_valence": 3.67, "under_conduction": 1.88}, "at the fixed atoms of charge +1": {"vertical_level_eV": -0.27, "relaxation_energy_eV": 1.6}}}, {"charges": "+2/0", "eV": {"HSE06": 1.24, "HISS": 1.33, "TASK": 1.36, "r²SCAN": 0.93}, "against monolayer WSe₂": {"in the gap": ["HSE06", "HISS", "TASK", "r²SCAN"]}, "in_HSE06": {"both_charges_can_be_the_lowest": true, "note": "The two charges differ in their bonds, so the distortion and any relaxation energy include that rebonding, which may have a barrier.", "from the edges of monolayer WSe₂, eV": {"over_valence": 1.24, "under_conduction": 0.5}, "from the edges of amorphous HfO₂, eV": {"over_valence": 3.59, "under_conduction": 1.97}}}, {"charges": "+1/0", "eV": {"HSE06": 1.16, "HISS": 1.26, "TASK": 1.4, "r²SCAN": 0.95}, "against monolayer WSe₂": {"in the gap": ["HSE06", "HISS", "TASK", "r²SCAN"]}, "in_HSE06": {"both_charges_can_be_the_lowest": false, "mass_weighted_distortion_angstrom_root_u": 9.0, "note": "The two charges differ in their bonds, so the distortion and any relaxation energy include that rebonding, which may have a barrier.", "from the edges of monolayer WSe₂, eV": {"over_valence": 1.16, "under_conduction": 0.59}, "from the edges of amorphous HfO₂, eV": {"over_valence": 3.5, "under_conduction": 2.05}, "at the fixed atoms of charge +1": {"vertical_level_eV": 2.15, "relaxation_energy_eV": 0.99}, "at the fixed atoms of charge 0": {"vertical_level_eV": 0.09, "relaxation_energy_eV": 1.07}, "eV in a cell of twice the area": 1.14}}], "U = E(q+1) + E(q−1) − 2E(q), in eV, by q": {"+1": {"HSE06": -0.17, "HISS": -0.14, "TASK": 0.07, "r²SCAN": 0.03}}, "charge_states": [{"charge": "+2", "formation_energy_eV": {"HSE06": 3.72, "HISS": 3.76, "r²SCAN": 4.54}, "in_HSE06": {"net_spin_moment_mu_B": 0, "atoms": [{"atom": "Hf73", "bonds_angstrom": {"O185": 2.006, "O197": 2.03, "O157": 2.068, "O193": 2.09, "O132": 2.157, "O192": 2.276}, "iao_charge": 1.52, "iao_charge_in_the_clean_stack": 1.49}, {"atom": "Hf84", "bonds_angstrom": {"O192": 1.98, "O179": 2.007, "O127": 2.011, "O152": 2.029, "O121": 2.12}, "iao_charge": 1.53, "iao_charge_in_the_clean_stack": 1.55}, {"atom": "Hf71", "bonds_angstrom": {"O131": 2.068, "O109": 2.081, "O103": 2.086, "O192": 2.124, "O193": 2.199, "O182": 2.233, "O141": 2.298}, "iao_charge": 1.53, "iao_charge_in_the_clean_stack": 1.54}, {"atom": "Hf88", "bonds_angstrom": {"O99": 2.028, "O172": 2.055, "O113": 2.088, "O141": 2.125, "O131": 2.152, "O121": 2.273}, "iao_charge": 1.58, "iao_charge_in_the_clean_stack": 1.59}, {"atom": "Hf54", "bonds_angstrom": {"O114": 1.981, "O191": 2.063, "O177": 2.089, "O164": 2.118, "O127": 2.127, "O102": 2.241}, "iao_charge": 1.52, "iao_charge_in_the_clean_stack": 1.52}, {"atom": "O148", "bonds_angstrom": {"Hf75": 2.023, "Hf66": 2.053, "Hf92": 2.274}, "bond_angles_degrees": [92.3, 108.6, 154.4], "iao_charge": -0.79, "iao_charge_in_the_clean_stack": -0.78}, {"atom": "Hf65", "bonds_angstrom": {"O190": 1.895, "O125": 2.001, "O144": 2.047, "O187": 2.089, "O177": 2.177, "O183": 2.768}, "iao_charge": 1.55, "iao_charge_in_the_clean_stack": 1.55}, {"atom": "O178", "bonds_angstrom": {"Hf95": 2.1, "Hf67": 2.143, "Hf62": 2.2}, "bond_angles_degrees": [93.0, 98.1, 168.6], "iao_charge": -0.81, "iao_charge_in_the_clean_stack": -0.86}], "distances_across_the_defect_angstrom": {"Hf71–Hf88": 3.4, "Hf73–Hf84": 3.51, "Hf73–Hf71": 3.54, "Hf84–Hf71": 3.71, "Hf84–Hf88": 3.75, "Hf73–Hf88": 4.53}, "new_bonds_angstrom": {"Hf64–O194": 2.54, "Hf73–O192": 2.28, "Hf74–O197": 2.29}, "broken_bonds_angstrom": {"Hf54–O148": 2.99, "Hf65–O178": 3.27, "Hf66–O192": 3.81, "Hf72–O192": 3.0, "Hf80–O194": 3.2, "Hf84–O157": 2.89, "Hf87–O197": 2.96, "Hf91–O113": 3.04}, "largest_move_of_a_host_atom_angstrom": {"within 5 Å": 1.31, "beyond": 0.54}, "included_correction_for_periodic_images_eV": 0.15, "near_atoms_angstrom": {"O192": [1.29, 0.26, 0.36], "O193": [0.78, -1.24, -1.59], "Hf73": [0.88, 0.84, -1.8], "Hf84": [0.48, 1.56, 1.61], "Hf71": [1.32, -1.86, 0.45], "O131": [-0.04, -1.5, 1.96], "O113": [-2.51, 0.22, -0.35], "Hf88": [-1.97, -1.23, 1.05], "O121": [-1.47, 0.8, 1.96], "O141": [-0.8, -2.6, -0.07], "O152": [-0.71, 2.71, 0.43], "O185": [-0.96, 0.82, -2.6], "O157": [1.52, 2.58, -0.88], "Hf82": [-2.67, 2.18, 0.64], "O197": [2.78, 0.3, -2.25], "O127": [0.61, 0.92, 3.51], "O182": [3.37, -1.45, -0.32], "O162": [-2.04, -1.79, -2.55], "O109": [1.7, -3.41, -0.89], "O103": [2.61, -2.14, 2.06], "O172": [-2.25, -1.5, 3.07], "O179": [1.52, 3.21, 2.07], "O132": [0.99, 2.3, -3.39], "O99": [-3.33, -2.73, 0.98], "Hf66": [3.38, -0.69, 3.39], "O148": [3.37, 1.36, 3.39], "Hf75": [3.49, 3.19, 2.53], "O102": [-0.98, 2.03, 5.08], "Hf54": [1.2, 1.63, 5.43], "O177": [2.57, 0.05, 5.36], "O144": [3.34, -2.32, 4.59], "O191": [1.09, 3.68, 5.24], "O183": [5.04, -0.3, 4.56], "O114": [0.24, 0.9, 7.0], "Hf92": [4.38, 1.46, 5.43], "O164": [2.91, 2.5, 6.32], "Hf65": [3.5, -1.56, 6.49], "Hf62": [-6.58, -1.16, 3.49], "O125": [1.7, -2.15, 7.13], "O178": [6.17, -2.72, 4.98], "O187": [4.53, 0.13, 7.16], "Hf95": [-5.29, -2.54, 6.13], "O190": [4.34, -3.09, 7.23], "Hf67": [5.43, -4.35, 6.15]}}}, {"charge": "+1", "formation_energy_eV": {"HSE06": 5.05, "HISS": 5.16, "r²SCAN": 5.46}, "in_HSE06": {"net_spin_moment_mu_B": 1, "atoms": [{"atom": "Hf73", "bonds_angstrom": {"O185": 2.004, "O193": 2.037, "O157": 2.052, "O197": 2.06, "O132": 2.098}, "iao_charge": 1.34, "iao_charge_in_the_clean_stack": 1.49}, {"atom": "Hf84", "bonds_angstrom": {"O179": 2.033, "O127": 2.062, "O152": 2.094, "O192": 2.114, "O121": 2.189, "O157": 2.431}, "iao_charge": 1.4, "iao_charge_in_the_clean_stack": 1.55}, {"atom": "Hf71", "bonds_angstrom": {"O103": 2.028, "O131": 2.067, "O109": 2.127, "O193": 2.159, "O182": 2.237, "O192": 2.283, "O141": 2.32}, "iao_charge": 1.47, "iao_charge_in_the_clean_stack": 1.54}, {"atom": "Hf88", "bonds_angstrom": {"O99": 2.056, "O172": 2.072, "O113": 2.111, "O141": 2.116, "O121": 2.198, "O131": 2.202}, "iao_charge": 1.53, "iao_charge_in_the_clean_stack": 1.59}, {"atom": "Hf80", "bonds_angstrom": {"O156": 1.982, "O167": 1.986, "O175": 2.045, "O143": 2.102, "O134": 2.231, "O163": 2.295}, "iao_charge": 1.55, "iao_charge_in_the_clean_stack": 1.56}, {"atom": "O194", "bonds_angstrom": {"Hf52": 2.043, "Hf86": 2.11, "Hf63": 2.247, "Hf64": 2.498}, "bond_angles_degrees": [87.0, 89.5, 105.4, 106.2, 108.2, 143.3], "iao_charge": -0.78, "iao_charge_in_the_clean_stack": -0.79}, {"atom": "Hf89", "bonds_angstrom": {"O186": 1.995, "O106": 2.065, "O139": 2.095, "O168": 2.099, "O174": 2.127, "O123": 2.269}, "iao_charge": 1.56, "iao_charge_in_the_clean_stack": 1.56}, {"atom": "O175", "bonds_angstrom": {"Hf80": 2.045, "Hf81": 2.084, "Hf86": 2.296}, "bond_angles_degrees": [96.9, 122.7, 129.2], "iao_charge": -0.8, "iao_charge_in_the_clean_stack": -0.8}], "distances_across_the_defect_angstrom": {"Hf73–Hf84": 3.35, "Hf71–Hf88": 3.41, "Hf84–Hf71": 3.58, "Hf73–Hf71": 3.6, "Hf84–Hf88": 3.7, "Hf73–Hf88": 4.39}, "new_bonds_angstrom": {"Hf64–O194": 2.5, "Hf74–O197": 2.36}, "broken_bonds_angstrom": {"Hf80–O194": 3.23, "Hf89–O175": 2.88}, "largest_move_of_a_host_atom_angstrom": {"within 5 Å": 0.43, "beyond": 0.51}, "hirshfeld_spins": {"Hf84": 0.26, "Hf73": 0.26, "Hf71": 0.09, "Hf88": 0.09}, "hyperfine_couplings_MHz": [{"atom": "Hf73", "isotope": "Hf-177", "isotropic": 172.6, "principal_values": [162.1, 166.1, 189.8]}, {"atom": "Hf84", "isotope": "Hf-177", "isotropic": 104.6, "principal_values": [91.3, 93.8, 128.7]}, {"atom": "O192", "isotope": "O-17", "isotropic": -19.7, "principal_values": [-29.0, -15.1, -14.9]}, {"atom": "O193", "isotope": "O-17", "isotropic": -16.4, "principal_values": [-25.8, -11.9, -11.6]}], "localised_orbitals": [{"eV": 0.09, "spin": "up", "filling": 1.0, "share_on_the_near_atoms": 0.89, "largest_shares": {"Hf84": 0.21, "Hf73": 0.21, "O193": 0.08, "O192": 0.06}}, {"eV": 2.02, "spin": "down", "filling": 0.0, "share_on_the_near_atoms": 0.83, "largest_shares": {"Hf73": 0.17, "Hf84": 0.16, "Hf71": 0.09, "Hf88": 0.09}}], "included_correction_for_periodic_images_eV": 0.05, "near_atoms_angstrom": {"O193": [0.81, -1.23, -1.49], "Hf73": [0.77, 0.78, -1.83], "Hf84": [0.6, 1.45, 1.45], "Hf71": [1.35, -1.92, 0.48], "O121": [-1.43, 0.74, 1.89], "O192": [2.2, 0.1, 1.15], "Hf88": [-1.94, -1.21, 1.01], "O131": [0.0, -1.52, 2.0], "O113": [-2.64, 0.23, -0.37], "O141": [-0.79, -2.65, -0.03], "O157": [1.43, 2.33, -0.66], "O152": [-0.75, 2.72, 0.48], "O185": [-1.03, 0.74, -2.71], "O197": [2.77, 0.34, -2.06], "Hf82": [-2.67, 2.16, 0.67], "O127": [0.63, 0.85, 3.43], "Hf64": [-0.42, -2.98, -2.12], "O162": [-2.06, -1.8, -2.47], "O182": [3.39, -1.61, -0.39], "O109": [1.61, -3.46, -0.96], "O179": [1.47, 3.18, 2.05], "O172": [-2.3, -1.51, 3.02], "O132": [0.96, 2.27, -3.28], "O103": [2.68, -2.46, 1.92], "O99": [-3.34, -2.71, 0.92], "Hf52": [-1.82, -4.49, 0.25], "O163": [-3.89, 3.1, -0.56], "O194": [-2.6, -4.07, -1.59], "Hf86": [-4.06, -2.92, -2.58], "O174": [4.8, -1.76, -2.78], "O168": [3.47, -3.93, -2.68], "Hf81": [-5.37, -2.79, 0.43], "O123": [4.4, -4.42, -0.34], "O139": [6.04, -2.56, -0.51], "O156": [-3.32, 5.66, 0.65], "O143": [-3.89, 4.81, -2.45], "Hf63": [-2.04, 5.64, -2.92], "O175": [-5.12, -4.25, -1.04], "Hf89": [5.49, -3.68, -2.19], "Hf80": [-4.8, 5.21, -0.6], "O106": [-6.06, -2.79, -3.07], "O134": [-6.3, 3.81, -1.47], "O167": [-6.3, 5.13, 0.69], "O186": [5.96, -5.34, -3.21]}}, "change of HSE06's formation energy in a cell of twice the area, eV": 0.01}, {"charge": "0", "formation_energy_eV": {"HSE06": 6.21, "HISS": 6.42, "r²SCAN": 6.41}, "in_HSE06": {"net_spin_moment_mu_B": 0, "atoms": [{"atom": "Hf73", "bonds_angstrom": {"O185": 2.008, "O193": 2.018, "O197": 2.064, "O157": 2.117, "O132": 2.136}, "iao_charge": 1.25, "iao_charge_in_the_clean_stack": 1.49}, {"atom": "Hf84", "bonds_angstrom": {"O179": 2.09, "O127": 2.095, "O152": 2.104, "O192": 2.145, "O121": 2.171, "O157": 2.331}, "iao_charge": 1.33, "iao_charge_in_the_clean_stack": 1.55}, {"atom": "Hf71", "bonds_angstrom": {"O131": 2.071, "O103": 2.079, "O193": 2.203, "O182": 2.232, "O109": 2.236, "O192": 2.268, "O141": 2.309}, "iao_charge": 1.33, "iao_charge_in_the_clean_stack": 1.54}, {"atom": "Hf88", "bonds_angstrom": {"O172": 2.099, "O113": 2.114, "O141": 2.123, "O99": 2.127, "O121": 2.17, "O131": 2.212}, "iao_charge": 1.45, "iao_charge_in_the_clean_stack": 1.59}], "distances_across_the_defect_angstrom": {"Hf73–Hf84": 3.23, "Hf71–Hf88": 3.29, "Hf73–Hf71": 3.36, "Hf84–Hf71": 3.42, "Hf84–Hf88": 3.58, "Hf73–Hf88": 4.18}, "largest_move_of_a_host_atom_angstrom": {"within 5 Å": 0.17, "beyond": 0.2}, "localised_orbitals": [{"eV": 0.38, "spin": "both", "filling": 1.0, "share_on_the_near_atoms": 0.89, "largest_shares": {"Hf73": 0.21, "Hf84": 0.18, "Hf71": 0.13, "Hf88": 0.09}}], "included_correction_for_periodic_images_eV": 0.0, "near_atoms_angstrom": {"Hf73": [0.74, 0.74, -1.75], "Hf84": [0.58, 1.42, 1.4], "Hf71": [1.36, -1.76, 0.42], "O193": [0.97, -1.27, -1.7], "Hf88": [-1.84, -1.17, 0.93], "O121": [-1.42, 0.74, 1.86], "O131": [0.05, -1.54, 2.01], "O192": [2.3, 0.15, 1.21], "O141": [-0.71, -2.65, -0.08], "O157": [1.36, 2.39, -0.58], "O113": [-2.79, 0.23, -0.34], "O185": [-1.04, 0.66, -2.68], "O152": [-0.78, 2.79, 0.56], "O197": [2.79, 0.67, -1.97], "Hf82": [-2.68, 2.19, 0.71], "O127": [0.62, 0.85, 3.41], "O162": [-2.07, -1.97, -2.34], "O182": [3.41, -1.53, -0.44], "O109": [1.7, -3.46, -0.99], "O172": [-2.27, -1.51, 2.95], "O132": [0.89, 2.3, -3.2], "O103": [2.68, -2.43, 1.88], "O179": [1.5, 3.18, 2.07], "O99": [-3.28, -2.73, 0.8]}}, "change of HSE06's formation energy in a cell of twice the area, eV": -0.01}], "to_add_to_HSE06's_formation_energies_eV": {"with O from amorphous HfO₂ that is in equilibrium with the element Hf": -5.25}, "agreement_of_the_functionals": {"formation_energies_of_one_sign": "3 of 3"}, "run_times": ["r²SCAN relaxation in our DFT code, 10 runs (209 to 210 atoms): 117 to 949 s each on 16 vCPUs (AMD EPYC, Intel Xeon, Intel Xeon 6975P-C).", "search of the defect's forms with the learned potential PET-MAD, 2 runs (209 atoms): 301 to 392 s each on 16 vCPUs (AMD EPYC).", "r²SCAN single point with a search for lower states in our DFT code, 4 runs (209 to 210 atoms): 298 to 653 s each on 32 vCPUs (AMD EPYC, Intel Xeon).", "r²SCAN rough single points on the proposed forms in our DFT code, 4 runs (209 atoms): 53 to 577 s each on 16 vCPUs (AMD EPYC, Intel Xeon).", "relaxations with a learned potential, and not DFT, 6 runs (209 atoms): 7 to 20 s each on one shared H100.", "HSE06 relaxation in our DFT code, 2 runs (210 to 420 atoms): 37 to 58 s each on one H200.", "HSE06 single point with a search for lower states in our DFT code (210 atoms): 66 s on one H200.", "HSE06 relaxation in our DFT code, 3 runs (209 atoms): 479 to 1,198 s each on 32 vCPUs (AMD EPYC).", "HSE06 single point with a search for lower states in our DFT code, 6 runs (209 atoms): 1,771 to 15,745 s each on 32 vCPUs (AMD EPYC, AMD EPYC 9755, Intel Xeon).", "HISS single point with a search for lower states in our DFT code, 3 runs (209 atoms): 1,600 to 4,916 s each on 32 vCPUs (AMD EPYC, Intel Xeon).", "HISS single point with a search for lower states in our DFT code (210 atoms): 122 s on one H200.", "TASK single point with a search for lower states in our DFT code, 4 runs (209 to 210 atoms): 265 to 761 s each on 32 vCPUs (AMD EPYC).", "HSE06 relaxation in our DFT code, 3 runs (419 atoms): 100 to 187 s each on one H100."]}